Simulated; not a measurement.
{"film": "amorphous Ga–Zn oxide (Ga:Zn = 1:1)", "defect": "one added H", "method": "Plane-wave PAW DFT in VASP 6.6.1, with the potentials In_d, Ga_d_GW, Zn, O and H, at 450 eV, in a periodic amorphous cell of about 72 metal atoms, made self-consistent at the one k-point (¼, ¼, ¼). Each run begins with a rough one in PBEsol, which in a charged cell gives a BRMIX warning, as it starts from neutral atoms. Every run is a single point at a structure that r²SCAN relaxed in our DFT code, in a cell that a learned potential had quenched. A defect's structure is a minimum from a search about one site. It needn't be the lowest there, nor its charge the stable one. The cell has one defect for about 100 O, and a uniform background cancels any charge. Its O are matched to the perfect film's by the least movement, which also names any vacant site, and a distance from the defect is from the nearest of that site and its H. r²SCAN and LAK are meta-GGAs, and HSE06 is a screened hybrid. A shift is a core electron's binding energy, as XPS sees it, less its element's mean in the perfect cell. An initial-state shift has no hole, and is that of the depth of r²SCAN's 1s level, for the metals too. A shift with the hole comes from the cost in total energy of taking an electron from one atom's O 1s, In 3d, Ga 2p or Zn 2p shell and out of the cell, while the valence electrons relax, without spin, and the atoms and the other core electrons are held. That cost less the 1s level's depth is set against its mean over eight O, or two atoms of that metal, drawn at random from the perfect cell, and the difference is added to the initial-state shift. A defect's cell is aligned with the perfect one on the levels of the half of the atoms that lie furthest from the defect. The atoms described are any hydroxyl's O, the nearest metal to any H on metal and, where electrons are trapped, the nearby metal or pair of metals whose spheres gain most s electrons in r²SCAN. Beside an H, those must also match the metals that hold the electrons in our DFT code. If that leaves no O or no metal, the most changed one is added, which is that within 4 Å whose 1s level the defect moves most, up or down. In, Ga and Zn count as bonded to O within 2.65, 2.35 and 2.5 Å, and to H within 2.45, 2.2 and 2.25, and H to O within 1.3.", "film's_making": "The film is modelled by 8 cubic, periodic and stoichiometric cells of 162 atoms, with no surface and no hydrogen of their own. A learned potential cooled each from a melt, at 10 K/ps from 1,900 to 700 K, at no pressure. r²SCAN relaxed the cells to zero pressure, though a cube keeps a shear stress of about 1 GPa, and aged them: it put a vacancy (neutral, and +2) or a proton at each O, or a hydride beside each metal atom, relaxed, undid that and relaxed again, and kept any form that was over 0.04 eV lower with no O–O or metal–metal bond. A wider search can still find lower ones. A sputtered or ALD film isn't made so, and its structure may differ.", "known_errors": "An initial-state shift can have the wrong sign beside a defect: in our first 450 or so defects, r²SCAN's hole added 0.4 to 1.0 eV at a hydroxyl, and took 0.3 to 1.0 eV from a metal with trapped electrons, 0.2 ± 0.1 from a hydride's metal and 0.1 ± 0.2 from an O beside a vacancy. Beside a charged defect that was alone, with no free carriers, the shifts would be roughly 0.2 eV higher for each positive charge and lower for each negative one, which can be 100% of them, and that isn't added. The few drawn atoms leave the zero of the shifts with a hole unsure by about 0.04 eV, or 8% of a shift of 0.5 eV. In five defects' cells, a cutoff of 600 eV or four k-points moved r²SCAN's shifts by at most 0.01 eV, or 2% of their mean size. Between gases, such shifts were within about 5% of those of PySCF with all electrons, though each metal had only two or three gases. No larger cell was tried, and no second code has repeated a film.", "lab_check": "Against hydroxyls' measured O 1s shifts in eight crystalline hydroxides and oxyhydroxides, r²SCAN's were 14% (0.16 eV) off on average, mostly too small, which passes our bar of 25%. LAK's and HSE06's were 12% off. In amorphous InGaZnO₄, ZnGa₂O₄ and ZnAl₂O₄, seven separations of O 1s from a metal's line, less the same in that metal's own oxide, were 92% (0.23 eV) off in r²SCAN, which misses that bar, though the sources themselves scatter by 0.1 to 0.3 eV. The shifts of metal–metal bonds in GaSe and InSe had the right sign and were 33% too small, but are too few for a test. No shift at a vacancy or a hydride was checked.", "series": "XPS shifts: added H atoms in amorphous Ga–Zn oxide (Ga:Zn = 1:1)", "cell": {"name": "cell 3, site 78", "atoms_with_no_defect": "Ga36 Zn36 O90", "side_Å": 12.71, "film's_density_g/cm³": 5.17}, "charge": "−1", "hydrogen_is": "H on metal", "atoms_within_4_Å_of_the_defect_or_described_below,_by_their_numbers_in_this_cell,_xyz_in_Å": "H 162: 0.00 0.00 0.00; Zn 57: 1.40 -0.48 0.55; Zn 69: -0.60 1.68 -0.27; O 115: -2.47 0.76 0.09; O 86: 0.27 2.30 1.60; O 161: 2.81 0.15 -0.75; O 78: -1.26 0.91 -2.53; O 117: 1.27 -2.28 1.47; O 106: 0.82 2.66 -1.18; O 127: -1.48 -0.37 2.63; Ga 31: -2.75 -0.51 1.36; Ga 27: -0.63 1.28 2.87; Zn 56: -2.75 -0.16 -1.86; Ga 20: 2.48 1.95 -1.17; O 125: 2.94 -0.27 1.93; O 95: 1.12 -1.19 -3.12; Zn 41: -0.04 -1.57 3.16; O 72: -2.73 -2.25 0.76; O 97: 0.77 0.24 3.55; Zn 64: 2.81 -1.08 -2.30; Zn 46: 0.04 0.24 -3.79; Zn 40: 0.19 -3.77 0.94; O 99: -2.19 3.10 -1.02", "about_this_form": ["This form came from a search for H on metal, which usually isn't the lowest at this charge: in r²SCAN a hydroxyl beside a metal–metal bond is often lower."], "atoms": [{"line": "O 1s of atom 97", "is": "the most changed O within 4 Å", "neighbours_(and_how_many_O_each_metal_has)": "Ga at 1.86 Å (5 O), Ga at 1.88 Å (4 O), Zn at 2.03 Å (5 O)", "from_the_defect_Å": 3.64, "in_the_perfect_film": "Ga at 1.89 Å (5 O), Ga at 1.97 Å (5 O), Zn at 2.05 Å (4 O), Zn at 2.07 Å (5 O)", "moved_from_there_Å": 0.59, "initial-state_shift_in_r²SCAN_eV": -0.56, "of_which_the_change_from_the_perfect_film_eV": -0.56, "shift_with_the_hole_eV": {"r²SCAN": -0.68, "LAK": -0.68, "HSE06": -0.69}}, {"line": "Zn 2p of atom 57", "is": "the nearest metal to an H on metal", "neighbours": "O at 2.02, 2.02 and 2.08 Å; H at 1.58 Å; nearest metal Ga at 2.84 Å", "from_the_defect_Å": 1.58, "in_the_perfect_film": "O at 1.90, 2.03, 2.05 and 2.06 Å; nearest metal Ga at 2.78 Å", "moved_from_there_Å": 0.57, "initial-state_shift_in_r²SCAN_eV": 0.73, "of_which_the_change_from_the_perfect_film_eV": 0.12, "shift_with_the_hole_eV": {"r²SCAN": 0.54, "LAK": 0.56, "HSE06": 0.51}}], "other_atoms_within_4_Å": {"columns": "the atom (and its neighbours), its distance from the defect in Å, its initial-state shift in r²SCAN, and the change in that from the perfect film, in eV", "rows": ["Zn 69 (5 O and 1 H, was 4 O) 1.80 0.20 0.10", "O 115 (Ga2Zn2, was GaZn2) 2.59 -0.06 0.35", "O 86 (Ga2Zn) 2.81 -0.17 -0.24", "O 161 (GaZn3, was GaZn2) 2.91 0.07 0.01", "O 78 (GaZn3, was GaZn2) 2.97 -0.23 0.34", "O 117 (GaZn3) 2.99 0.27 0.02", "O 106 (GaZn2) 3.03 -0.36 -0.03", "O 127 (Ga2Zn) 3.04 -0.46 -0.09", "Ga 31 (4 O) 3.11 -0.22 0.07", "Ga 27 (4 O, was 5 O) 3.20 -0.12 -0.28", "Zn 56 (4 O) 3.32 -0.09 0.47", "Ga 20 (4 O) 3.36 -0.27 0.04", "O 125 (Ga2Zn2) 3.53 0.04 0.10", "O 95 (GaZn2) 3.53 -0.81 0.14", "Zn 41 (5 O) 3.53 -0.24 -0.05", "O 72 (Ga2Zn) 3.62 0.01 0.15", "Zn 64 (4 O) 3.78 -0.70 0.05", "Zn 46 (4 O) 3.80 -0.70 0.10", "Zn 40 (4 O) 3.89 0.38 0.01", "O 99 (Ga2Zn2) 3.93 0.32 -0.20"]}, "initial-state_shifts_in_r²SCAN_of_the_cell's_90_O": {"mean_change_from_the_perfect_film_of_the_12_within_4_Å_eV": 0.0, "greatest_eV": {"here": 1.02, "at_the_same_sites_in_the_perfect_film": 1.06}, "number_over_+0.8_eV": {"here": 2, "at_the_same_sites_in_the_perfect_film": 5}}, "rough_addition_to_the_shifts_beside_the_defect_if_it_were_alone,_with_no_background_or_free_carriers,_as_a_point_charge_in_the_film's_calculated_static_permittivity_eV": -0.24, "mean_seconds_for_one_hole_on_16_vCPUs,_with_the_last_two_starting_from_r²SCAN's_orbitals": {"the start in PBEsol": 260, "r²SCAN": 326, "LAK": 348, "HSE06": 2316}, "run_times": ["r²SCAN ground state, with core levels and field gradients, in VASP, 2 runs (162 to 163 atoms): 385 to 523 s each on 16 vCPUs (AMD EPYC, Intel Xeon).", "single points with a core hole in r²SCAN, then LAK, then HSE06, in VASP, 2 runs (163 atoms): 2,487 to 4,018 s each on 16 vCPUs (AMD EPYC).", "LAK ground state, with core levels and field gradients, in VASP (163 atoms): 446 s on 16 vCPUs (Intel Xeon).", "HSE06 ground state, with core levels and field gradients, in VASP (163 atoms): 3,069 s on 16 vCPUs (Intel Xeon)."]}